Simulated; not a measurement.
{"formula": "Rb3LiTl2I6", "space_group": "C2/m", "property": "relaxed structure and formation energy", "method": {"name": "r²SCAN+rVV10", "program": "our DFT code"}, "notes": ["A learned potential took the relaxation's first steps, and DFT finished it. No distortion of lower symmetry was looked for, except any that an order of spins or orbitals brings, so the crystal may be unstable against one.", "The values with spin–orbit coupling rest on a further run, with no atom moved. All the others leave it out. In our tests on six compounds, our DFT code and VASP differed by 0.01 eV per atom on average in the coupling's effect on the formation energy.", "The hull is built from a list of measured and predicted phases of these elements, in the same method. Most of those were relaxed by a learned potential and then loosely by DFT, which in a few left the potential's cell as it was.", "Without spin–orbit coupling, which lowers free atoms of Tl, Pb, Bi and Po, the cohesive energy is too high.", "A label such as Rb1 counts that element's sites, in the structure's order.", "The formation energy is relative to bcc Rb, bcc Li, hcp Tl and solid I₂.", "Our list of phases has no other structure of this formula, so none was compared.", "Without spin–orbit coupling, the gap in r²SCAN+rVV10 of a halide of Tl or Pb is typically about 10% too narrow.", "With spin–orbit coupling a gap in r²SCAN+rVV10 is usually too narrow, so it needn't be nearer the real one than the gap without."], "structure": {"cell": {"a": 8.598, "b": 14.768, "c": 8.529, "beta": 109.63}, "sites": [["Rb", "2a", 0, 0, 0], ["Rb", "4g", 0, 0.3217, 0], ["Li", "2d", 0, 0.5, 0.5], ["Tl", "4h", 0, 0.1625, 0.5], ["I", "4i", 0.2701, 0, 0.7336], ["I", "8j", 0.2248, 0.3467, 0.7193]], "relaxed_in": "r²SCAN+rVV10", "before_relaxation": {"source": "a calculated one from the Alexandria database", "space_group": "C2/m", "cell": {"a": 8.743, "b": 15.139, "c": 8.711, "beta": 109.69}, "sites": [["Rb", "2a", 0, 0, 0], ["Rb", "4g", 0, 0.3259, 0], ["Li", "2d", 0, 0.5, 0.5], ["Tl", "4h", 0, 0.1643, 0.5], ["I", "4i", 0.2717, 0, 0.7232], ["I", "8j", 0.2269, 0.3466, 0.7218]]}}, "values": {"formation_energy_eV_per_atom": -1.286, "energy_above_hull_meV_per_atom": 45, "cohesive_energy_eV_per_atom": 2.75, "band_gap_eV": 3.44, "gap_is_direct": false, "least_direct_gap_eV": 3.5, "density_g_per_cm3": 4.67, "volume_Å3_per_atom": 42.5, "magnetic_order": "none", "formation_energy_with_spin_orbit_eV_per_atom": -1.249, "band_gap_with_spin_orbit_eV": 3.15, "least_direct_gap_with_spin_orbit_eV": 3.23, "dimensions_of_bonding": 3, "is_polar": false, "nearest_neighbours_Å": {"Li–I": 3.15, "Tl–I": 3.47, "Rb–I": 3.56}, "neighbours": {"Rb1": "6 I (4 at 3.56 and 2 at 3.76 Å) [RbI₆ octahedron, angles 79 to 101°]", "Rb2": "6 I (2 at 3.57, 2 at 3.60 and 2 at 3.70 Å) [RbI₆ octahedron, angles 79 to 98°]", "Li": "6 I (4 at 3.15 and 2 at 3.24 Å) [LiI₆ octahedron]", "Tl": "6 I (2 at 3.47, 2 at 3.48 and 2 at 3.49 Å) [TlI₆ octahedron, angles 78 to 96°]", "I1": "1 Li at 3.24 Å, 2 Tl at 3.47 Å and 3 Rb (2 at 3.60 and 1 at 3.76 Å)", "I2": "1 Li at 3.15 Å, 2 Tl at 3.48 and 3.49 Å and 3 Rb (1 at 3.56, 1 at 3.57 and 1 at 3.70 Å)"}, "lowest_mixture_of_other_formulas": [{"formula": "Rb2LiI3", "space_group": "Pnma", "share_of_atoms": 0.5, "formation_energy_eV_per_atom": -1.609, "structure_is_from": "Alexandria"}, {"formula": "TlI", "space_group": "Cmcm", "share_of_atoms": 0.333, "formation_energy_eV_per_atom": -0.724, "structure_is_from": "the Materials Project"}, {"formula": "RbI", "space_group": "Fm-3m", "share_of_atoms": 0.167, "formation_energy_eV_per_atom": -1.71, "structure_is_from": "the Materials Project"}], "energy_above_that_mixture_meV_per_atom": 45}, "notes_on_the_results": {"notes": ["Through its 6 I, Li shares edges with 6 Tl. Through its 6 I, Tl shares edges with 3 Li and 3 Tl. That count leaves out Rb.", "No moments survive from a start with parallel spins.", "The band gap is indirect, from the zone-boundary point k = (0.5, 0.5, 0) to the zone-boundary point k = (0, 0, 0.5). The least direct gap lies at the zone-boundary point k = (0, 0, 0.5). Here k is in the reciprocal axes of the conventional cell."], "on_the_method": {"known_error": "On compounds with a large volume per atom in our tests, it missed measured formation enthalpies by 0.06 eV per atom and volumes by 1.7% on average. Its competing phases and elements may have used any of our builds. Put on one zero, their energies agreed within 0.13 meV per atom in nine of ten, but about one magnetic run in fifty ended in another state."}}, "run_times": {"relaxation_and_ground_state": ["The learned potential PET-MAD, first guess at the structure, which DFT may not use (12 atoms): 15 s on 4 vCPUs (AMD EPYC).", "Our DFT code, r²SCAN+rVV10 single point (12 atoms, 3×3×3 k-mesh, spin-polarised): 16 s on 16 vCPUs (Intel Xeon).", "Our DFT code, r²SCAN+rVV10 single point (12 atoms, 18 k-points): 16 s on 4 vCPUs (Intel Xeon).", "Our DFT code, r²SCAN+rVV10 relaxation, 2 runs (12 atoms): 13 s (3×3×3 k-mesh, 6 steps) and 13 s (100 k-points, 2 steps) on 16 vCPUs (Intel Xeon).", "Our DFT code, r²SCAN+rVV10 single point with band energies, 2 runs (12 atoms, 3×3×3 k-mesh): 15 s (bands at 41 k-points) and 17 s (bands at 76 k-points) on 16 vCPUs.", "Our DFT code, r²SCAN+rVV10+SOC single point with band energies, 2 runs (12 atoms, 18 k-points): 21 s (bands at 11 k-points) and 22 s (with a search for the band edges over many further k-points) on 16 vCPUs (Intel Xeon).", "Together these used 33 vCPU-minutes."]}}